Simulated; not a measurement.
{"material": "amorphous Sc₀.₆Zr₀.₄O₁.₇ on monolayer MoS₂", "family": "amorphous insulators on monolayer channels", "design": {"channel": "MoS2", "host": "Sc", "guest": "Zr", "share": 0.4, "nitrogen": 0}, "what": "one periodic stack of amorphous Sc₀.₆Zr₀.₄O₁.₇ and monolayer MoS₂, with two interfaces", "formula": "Mo12Sc26Zr17H8O77S24", "method": "A stack is periodic, with one perfect trigonal prismatic sheet of 12 formula units between the two faces of a film of the insulator. The film was melted and quenched alone by the learned potential PET-MAD, with every mass set to 25 u, and four hydrogens on each face, which extra anions balance (two H₂O in an oxide). Restraints kept it within 21 Å, the anions apart, and each hydrogen on an anion near its face. That potential, with D3's dispersion, laid the sheet on the film and set the stack's height. Then r²SCAN+rVV10 relaxed its atoms for up to about eight steps at Γ, and r²SCAN at one other k-point lined up the sheet and the film's middle by the potentials at their atoms. The insulator's edges are medians over 6 cells of the glass alone, which PET-MAD quenched and r²SCAN relaxed. They are from PBE0 with 1/ε∞ of exact exchange, in one snapshot of PET-MAD's zero-point and 300 K vibrations. The sheet is cut from the 2H crystal, as r²SCAN+rVV10 relaxes that. Its edges are the free sheet's in HSE06, each moved as spin–orbit coupling moves r²SCAN's. The code is our DFT code, but for the crystal, the spin–orbit shifts and the glass's ε∞, which are VASP's.", "check_against_measurements": {"summary": "This method failed its check, against 20 barriers for holes by photoemission on MoS₂ and WS₂ of one or more layers. A change of insulator was 1.31 eV off (root mean square), where 0.5 was allowed and predicting no change gives 1.28. The values were 1.0 eV off, and the worst, one each of TiO₂ and ZnO, 2.5 eV. Three changes of channel on silica were 0.95 eV off, against 0.57. Six conduction edges by internal photoemission were from 0.4 eV too low to 1.4 eV too high. These figures are from before hydrogen was tethered to the anions in the melt. The channel's gap, which the barrier for electrons subtracts, is unchecked, as are the density, the permittivity and the bonds.", "properties": {}}, "caveats": ["The barriers rest on the dipoles of the film's faces, which the potential and the assumed amount of hydrogen set, and the standard errors leave that out. The potential feels no long-range field, and nothing keeps a film unpolarised. So a stack's barriers are for the film's middle, between faces whose own can differ by 2 eV. An insulator that is grown on a sheet may meet it quite differently, and its screening of the sheet's gap isn't included.", "A stack has a gap if r²SCAN gives it over 0.3 eV at its one k-point. The others are averaged in, and the mean is unsound if they are the majority.", "By our own rule, a cell is partly crystallised if its cations' strongest Bragg peak is over half a perfect crystal's. Glassy ones have 0.15 to 0.4 of it, and some lie between.", "The hybrid's gaps of these glasses can miss those of real films by about 2 eV either way. Silica's is 9.9 eV against a measured 8.9 (Afanas'ev and Stesmans, 2000).", "The quick quench leaves defects in some films, such as molecules of water, or silicon with under four anions."], "this_stack": {"electron_barrier_ev": 2.288, "hole_barrier_ev": 1.26, "r2scan_gap_at_one_k_point_ev": 2.108}, "mean_of_all_stacks": {"electron_barrier_ev": 2.392, "hole_barrier_ev": 1.156, "percent_with_a_gap": 100.0}, "partly_crystallised": false, "strongest_bragg_peak_of_the_cations": 0.269, "closest_pair_across_without_hydrogen": {"atoms": "S–O", "angstrom": 2.93}, "hydrogens_on_no_anion": 0, "oxygens_with_two_or_more_hydrogens": 0, "quench_ps": 14.1, "structure_from_learned_potential": {"lattice_angstrom": [[11.0, 0.0, 0.0], [-5.5, 9.526, 0.0], [0.0, 0.0, 25.719]], "sites_fractional": [["Mo", 0.153, 0.6623, 0.0561], ["S", 0.8213, 0.3305, 0.9956], ["S", 0.8207, 0.3306, 0.1165], ["Mo", 0.3206, 0.9972, 0.0561], ["S", 0.9873, 0.6634, 0.9956], ["S", 0.987, 0.6636, 0.1164], ["Mo", 0.1552, 0.164, 0.0561], ["S", 0.8224, 0.8316, 0.995], ["S", 0.8205, 0.83, 0.1161], ["Mo", 0.3199, 0.4962, 0.055], ["S", 0.9888, 0.1653, 0.9964], ["S", 0.9883, 0.1644, 0.1165], ["Mo", 0.4877, 0.8306, 0.0551], ["S", 0.153, 0.4968, 0.9953], ["S", 0.1549, 0.4972, 0.1163], ["Mo", 0.4873, 0.3305, 0.0557], ["S", 0.1541, 0.9969, 0.9956], ["S", 0.1537, 0.9969, 0.1165], ["Mo", 0.6546, 0.6638, 0.055], ["S", 0.3208, 0.3296, 0.9952], ["S", 0.3215, 0.3317, 0.1161], ["Mo", 0.8213, 0.9973, 0.056], ["S", 0.4874, 0.6637, 0.9943], ["S", 0.4865, 0.6636, 0.1143], ["Mo", 0.6547, 0.1643, 0.0559], ["S", 0.319, 0.8291, 0.9961], ["S", 0.3212, 0.8301, 0.1161], ["Mo", 0.821, 0.4965, 0.0559], ["S", 0.4876, 0.1637, 0.9955], ["S", 0.4879, 0.1646, 0.1163], ["Mo", 0.9875, 0.8303, 0.0558], ["S", 0.6546, 0.4963, 0.9951], ["S", 0.654, 0.4976, 0.1159], ["Mo", 0.9877, 0.3312, 0.0562], ["S", 0.6553, 0.9982, 0.9952], ["S", 0.6534, 0.9968, 0.1159], ["Sc", 0.0415, 0.941, 0.3956], ["Sc", 0.7156, 0.7814, 0.3721], ["Zr", 0.4665, 0.6479, 0.2939], ["O", 0.6497, 0.0491, 0.6831], ["O", 0.4723, 0.132, 0.6422], ["O", 0.9081, 0.925, 0.3419], ["O", 0.2306, 0.8306, 0.5316], ["O", 0.6832, 0.2965, 0.56], ["O", 0.9975, 0.2584, 0.6863], ["Zr", 0.7011, 0.2341, 0.4108], ["O", 0.5065, 0.6785, 0.6073], ["O", 0.7439, 0.4783, 0.8091], ["O", 0.9798, 0.5482, 0.5718], ["O", 0.1423, 0.7234, 0.7968], ["O", 0.3724, 0.7508, 0.4768], ["Sc", 0.3335, 0.9386, 0.5963], ["Sc", 0.3597, 0.486, 0.5754], ["O", 0.2759, 0.4853, 0.5021], ["O", 0.0058, 0.3331, 0.5701], ["O", 0.5865, 0.5884, 0.3363], ["O", 0.6659, 0.8872, 0.5046], ["O", 0.7852, 0.6449, 0.4048], ["O", 0.0362, 0.2337, 0.4561], ["O", 0.369, 0.3202, 0.5416], ["O", 0.9242, 0.3961, 0.7767], ["Zr", 0.8727, 0.3595, 0.5247], ["Sc", 0.9265, 0.6015, 0.4304], ["Sc", 0.7947, 0.6731, 0.7788], ["O", 0.6982, 0.7891, 0.7885], ["O", 0.4346, 0.3221, 0.4479], ["O", 0.8225, 0.0732, 0.2276], ["O", 0.5244, 0.9716, 0.5677], ["O", 0.7985, 0.6405, 0.6431], ["Sc", 0.8697, 0.0598, 0.2988], ["Sc", 0.592, 0.4745, 0.3959], ["O", 0.0632, 0.112, 0.5377], ["O", 0.8065, 0.0819, 0.5874], ["O", 0.6302, 0.0154, 0.413], ["Zr", 0.3489, 0.8415, 0.8169], ["Zr", 0.428, 0.5524, 0.7799], ["Zr", 0.4604, 0.0423, 0.7156], ["Sc", 0.0183, 0.1754, 0.609], ["O", 0.4969, 0.4278, 0.6251], ["O", 0.8174, 0.3271, 0.6555], ["Zr", 0.0596, 0.3855, 0.4053], ["Zr", 0.6119, 0.6107, 0.66], ["O", 0.512, 0.1312, 0.4698], ["Zr", 0.815, 0.2286, 0.7228], ["O", 0.2743, 0.0717, 0.576], ["O", 0.2221, 0.1169, 0.3602], ["Zr", 0.5378, 0.9353, 0.3424], ["O", 0.3171, 0.9914, 0.7746], ["O", 0.3704, 0.9483, 0.3773], ["Sc", 0.3752, 0.1254, 0.4102], ["Zr", 0.2299, 0.2642, 0.4782], ["O", 0.9543, 0.7855, 0.7283], ["O", 0.3178, 0.4489, 0.2894], ["O", 0.7155, 0.1455, 0.3282], ["O", 0.233, 0.4183, 0.7565], ["O", 0.5633, 0.2726, 0.3738], ["O", 0.0663, 0.7695, 0.3854], ["Sc", 0.1023, 0.8905, 0.7801], ["Zr", 0.5633, 0.3494, 0.5145], ["Sc", 0.8748, 0.6545, 0.5717], ["O", 0.9354, 0.8212, 0.829], ["Sc", 0.2255, 0.7574, 0.3555], ["O", 0.7356, 0.4067, 0.4625], ["Sc", 0.0246, 0.4514, 0.6348], ["O", 0.2393, 0.5936, 0.5945], ["Sc", 0.6646, 0.1513, 0.6137], ["O", 0.1493, 0.5746, 0.6944], ["Sc", 0.8794, 0.0599, 0.4956], ["O", 0.8307, 0.8339, 0.5586], ["O", 0.2024, 0.5888, 0.3903], ["O", 0.609, 0.5368, 0.7345], ["O", 0.4817, 0.6742, 0.7103], ["Sc", 0.9447, 0.8575, 0.6575], ["O", 0.3305, 0.6451, 0.8148], ["O", 0.888, 0.401, 0.3868], ["Zr", 0.8839, 0.9759, 0.8168], ["O", 0.2273, 0.3363, 0.6259], ["O", 0.4521, 0.412, 0.8168], ["O", 0.0283, 0.5031, 0.4741], ["Sc", 0.34, 0.6838, 0.6617], ["O", 0.0503, 0.8288, 0.6015], ["Sc", 0.6811, 0.8745, 0.5848], ["O", 0.9489, 0.7295, 0.4941], ["Zr", 0.3353, 0.2244, 0.6309], ["O", 0.7449, 0.8452, 0.6644], ["O", 0.8133, 0.0635, 0.7629], ["O", 0.1915, 0.0587, 0.4595], ["O", 0.3546, 0.238, 0.7128], ["Sc", 0.1343, 0.5417, 0.7695], ["Sc", 0.3839, 0.6014, 0.4319], ["Sc", 0.7521, 0.7327, 0.4858], ["O", 0.6679, 0.8761, 0.3081], ["O", 0.5553, 0.6816, 0.2253], ["Sc", 0.0996, 0.9363, 0.5319], ["O", 0.4989, 0.7511, 0.3777], ["O", 0.6205, 0.222, 0.7479], ["O", 0.3451, 0.8625, 0.6667], ["O", 0.6747, 0.55, 0.5335], ["Zr", 0.1911, 0.6342, 0.5236], ["O", 0.26, 0.3844, 0.4008], ["O", 0.0956, 0.0763, 0.6595], ["O", 0.0729, 0.0696, 0.779], ["O", 0.0143, 0.2499, 0.3438], ["Sc", 0.1508, 0.2195, 0.7232], ["Sc", 0.6534, 0.8876, 0.7274], ["Sc", 0.5346, 0.3446, 0.7654], ["O", 0.3698, 0.7777, 0.2985], ["O", 0.4046, 0.9335, 0.8831], ["O", 0.5686, 0.6168, 0.4447], ["Zr", 0.5267, 0.951, 0.4863], ["O", 0.4989, 0.9083, 0.7629], ["O", 0.8794, 0.0568, 0.8821], ["O", 0.0818, 0.1413, 0.2648], ["Zr", 0.2, 0.2687, 0.3253], ["O", 0.872, 0.915, 0.4431], ["O", 0.7874, 0.185, 0.4812], ["H", 0.0672, 0.1495, 0.2284], ["H", 0.7455, 0.9922, 0.2117], ["H", 0.5412, 0.6078, 0.2018], ["H", 0.7254, 0.2087, 0.3006], ["H", 0.9063, 0.0933, 0.9168], ["H", 0.4088, 0.9618, 0.9185], ["H", 0.8603, 0.4258, 0.7924], ["H", 0.7362, 0.4683, 0.8464]]}, "structure_after_r2scan": {"lattice_angstrom": [[11.0, 0.0, 0.0], [-5.5, 9.526, 0.0], [0.0, 0.0, 25.719]], "sites_fractional": [["Mo", 0.1065, 0.6177, 0.0586], ["S", 0.7734, 0.2845, 0.9981], ["S", 0.7733, 0.2848, 0.1198], ["Mo", 0.273, 0.9505, 0.0584], ["S", 0.9396, 0.6176, 0.9979], ["S", 0.9398, 0.618, 0.1193], ["Mo", 0.1078, 0.1177, 0.0584], ["S", 0.7735, 0.7854, 0.9977], ["S", 0.7732, 0.7839, 0.1193], ["Mo", 0.2727, 0.4507, 0.0577], ["S", 0.9403, 0.1185, 0.9992], ["S", 0.9418, 0.1184, 0.1193], ["Mo", 0.4396, 0.7843, 0.0582], ["S", 0.1053, 0.4509, 0.9977], ["S", 0.1075, 0.4515, 0.1194], ["Mo", 0.4401, 0.2849, 0.0583], ["S", 0.1067, 0.9508, 0.9975], ["S", 0.1068, 0.9509, 0.1193], ["Mo", 0.6062, 0.6181, 0.0581], ["S", 0.2735, 0.284, 0.9973], ["S", 0.2737, 0.2852, 0.119], ["Mo", 0.7732, 0.951, 0.0591], ["S", 0.4397, 0.6181, 0.9971], ["S", 0.4378, 0.6165, 0.1181], ["Mo", 0.6073, 0.1178, 0.0588], ["S", 0.2724, 0.7835, 0.9978], ["S", 0.2734, 0.7843, 0.1193], ["Mo", 0.773, 0.451, 0.0587], ["S", 0.4406, 0.1176, 0.998], ["S", 0.4397, 0.1179, 0.1191], ["Mo", 0.94, 0.7847, 0.0584], ["S", 0.607, 0.4514, 0.9977], ["S", 0.6061, 0.4517, 0.1192], ["Mo", 0.9399, 0.2852, 0.0591], ["S", 0.6075, 0.9514, 0.998], ["S", 0.6059, 0.9503, 0.1196], ["Sc", 0.0549, 0.9547, 0.3946], ["Sc", 0.7284, 0.7939, 0.3706], ["Zr", 0.4782, 0.6612, 0.2923], ["O", 0.6623, 0.0595, 0.6823], ["O", 0.4848, 0.1421, 0.6418], ["O", 0.9209, 0.9396, 0.3411], ["O", 0.2457, 0.8439, 0.5305], ["O", 0.6981, 0.3103, 0.559], ["O", 0.011, 0.2696, 0.6848], ["Zr", 0.7122, 0.2455, 0.4101], ["O", 0.5186, 0.6893, 0.6074], ["O", 0.7587, 0.4884, 0.8079], ["O", 0.9912, 0.5582, 0.5705], ["O", 0.1581, 0.7354, 0.7963], ["O", 0.3879, 0.765, 0.4754], ["Sc", 0.3461, 0.9491, 0.5958], ["Sc", 0.3733, 0.4977, 0.575], ["O", 0.2912, 0.4992, 0.5014], ["O", 0.0177, 0.3443, 0.5692], ["O", 0.5992, 0.6014, 0.3336], ["O", 0.6799, 0.8973, 0.504], ["O", 0.7975, 0.657, 0.4029], ["O", 0.0471, 0.2518, 0.4573], ["O", 0.3806, 0.3303, 0.5413], ["O", 0.9383, 0.4059, 0.7758], ["Zr", 0.8867, 0.3717, 0.5226], ["Sc", 0.9396, 0.6153, 0.4297], ["Sc", 0.8102, 0.6841, 0.7777], ["O", 0.7155, 0.8017, 0.7871], ["O", 0.4477, 0.3368, 0.447], ["O", 0.8275, 0.1115, 0.2298], ["O", 0.5384, 0.983, 0.5674], ["O", 0.8116, 0.6513, 0.6421], ["Sc", 0.8819, 0.0758, 0.2983], ["Sc", 0.6048, 0.4879, 0.3942], ["O", 0.0767, 0.1241, 0.5368], ["O", 0.8199, 0.0922, 0.5875], ["O", 0.6418, 0.0256, 0.4121], ["Zr", 0.3633, 0.8527, 0.8173], ["Zr", 0.4408, 0.562, 0.7793], ["Zr", 0.4743, 0.052, 0.7152], ["Sc", 0.0311, 0.1879, 0.6085], ["O", 0.5091, 0.4391, 0.6245], ["O", 0.8302, 0.3384, 0.6549], ["Zr", 0.0731, 0.4001, 0.4042], ["Zr", 0.6254, 0.6216, 0.6596], ["O", 0.5243, 0.1445, 0.4689], ["Zr", 0.8278, 0.2392, 0.7217], ["O", 0.288, 0.0828, 0.5751], ["O", 0.235, 0.1294, 0.3585], ["Zr", 0.551, 0.9486, 0.3411], ["O", 0.3332, 0.0036, 0.7753], ["O", 0.3834, 0.9619, 0.3758], ["Sc", 0.3876, 0.1385, 0.4092], ["Zr", 0.2426, 0.2787, 0.4778], ["O", 0.969, 0.7971, 0.7272], ["O", 0.3257, 0.4625, 0.2896], ["O", 0.7265, 0.1598, 0.3288], ["O", 0.2462, 0.429, 0.7559], ["O", 0.5764, 0.2867, 0.3733], ["O", 0.0799, 0.7831, 0.385], ["Sc", 0.1173, 0.9019, 0.7793], ["Zr", 0.5753, 0.3601, 0.5136], ["Sc", 0.8863, 0.665, 0.5701], ["O", 0.9508, 0.8322, 0.8278], ["Sc", 0.2378, 0.7717, 0.3534], ["O", 0.7505, 0.419, 0.4622], ["Sc", 0.0366, 0.4646, 0.6335], ["O", 0.2528, 0.6073, 0.5937], ["Sc", 0.6775, 0.1639, 0.6125], ["O", 0.1622, 0.5843, 0.694], ["Sc", 0.8925, 0.0724, 0.4952], ["O", 0.8429, 0.8443, 0.5589], ["O", 0.2162, 0.6036, 0.3885], ["O", 0.6224, 0.5479, 0.734], ["O", 0.4956, 0.6853, 0.71], ["Sc", 0.9577, 0.8684, 0.656], ["O", 0.3458, 0.6572, 0.814], ["O", 0.9002, 0.4122, 0.3867], ["Zr", 0.8985, 0.9868, 0.8154], ["O", 0.2405, 0.3491, 0.6253], ["O", 0.467, 0.4235, 0.8168], ["O", 0.0439, 0.5179, 0.4729], ["Sc", 0.3526, 0.6938, 0.6614], ["O", 0.0632, 0.8395, 0.6], ["Sc", 0.6932, 0.8851, 0.5848], ["O", 0.9608, 0.7415, 0.4933], ["Zr", 0.3476, 0.235, 0.6301], ["O", 0.7579, 0.8556, 0.6638], ["O", 0.8301, 0.0747, 0.7608], ["O", 0.2049, 0.0733, 0.4582], ["O", 0.3685, 0.2506, 0.7125], ["Sc", 0.1484, 0.5524, 0.7694], ["Sc", 0.397, 0.6159, 0.4301], ["Sc", 0.7624, 0.7463, 0.4852], ["O", 0.6829, 0.8919, 0.3064], ["O", 0.561, 0.6885, 0.2224], ["Sc", 0.1141, 0.9492, 0.5305], ["O", 0.5112, 0.7619, 0.3747], ["O", 0.6343, 0.2327, 0.7469], ["O", 0.3584, 0.8731, 0.6667], ["O", 0.6848, 0.5616, 0.5317], ["Zr", 0.2065, 0.6477, 0.5223], ["O", 0.2707, 0.3951, 0.4003], ["O", 0.1117, 0.0885, 0.6582], ["O", 0.0878, 0.0799, 0.778], ["O", 0.0252, 0.2596, 0.3441], ["Sc", 0.1637, 0.2308, 0.7222], ["Sc", 0.6676, 0.8987, 0.7266], ["Sc", 0.5478, 0.3548, 0.7647], ["O", 0.3845, 0.7926, 0.2967], ["O", 0.413, 0.9347, 0.8864], ["O", 0.583, 0.6333, 0.4418], ["Zr", 0.5431, 0.9659, 0.4859], ["O", 0.5131, 0.9191, 0.7631], ["O", 0.8863, 0.071, 0.8794], ["O", 0.0901, 0.1532, 0.2634], ["Zr", 0.2119, 0.2815, 0.3247], ["O", 0.8882, 0.929, 0.4429], ["O", 0.7913, 0.1898, 0.4826], ["H", 0.0813, 0.1819, 0.2289], ["H", 0.7479, 0.0384, 0.2117], ["H", 0.6166, 0.6507, 0.2091], ["H", 0.7392, 0.2205, 0.2997], ["H", 0.9086, 0.0969, 0.9153], ["H", 0.4305, 0.0013, 0.9135], ["H", 0.8744, 0.4352, 0.7918], ["H", 0.7485, 0.4766, 0.845]]}, "definitions": "The barrier for holes is the channel's valence edge less the insulator's, and that for electrons is the insulator's conduction edge less the channel's. By our own rule, the glass's valence edge passes over one filled level for every 20 anions, which in oxides usually puts it 0.2 to 0.7 eV under the highest, and with nitrogen can put it further. Its conduction edge passes over up to as many empty levels that are spread over fewer than ten atoms.", "run_times": ["r²SCAN and HSE06 on the channel in our DFT code, 2 runs (3 to 12 atoms): 8 to 30 s each on 16 vCPUs (AMD EPYC, Intel Xeon).", "melt, quench and vibrations of the glass with PET-MAD, 6 runs (108 atoms): 1,836 to 2,384 s each on 4 vCPUs (AMD EPYC).", "r²SCAN relaxation of the glass in our DFT code, 6 runs (108 atoms): 117 to 609 s each on 16 vCPUs (AMD EPYC, Intel Xeon).", "levels of the glass in our DFT code, once with HSE06 and twice with dielectric-dependent PBE0, 6 runs (108 atoms): 247 to 283 s each on 16 vCPUs (AMD EPYC).", "melt and quench of the film with PET-MAD, 16 runs (128 atoms): 1,323 to 2,330 s each on 4 vCPUs (AMD EPYC).", "relaxation of the sheet on the film with PET-MAD and D3, 16 runs (164 atoms): 304 to 668 s each on 4 vCPUs (AMD EPYC).", "r²SCAN+rVV10 relaxation of the stack in our DFT code, 16 runs (164 atoms): 57 to 151 s each on 16 vCPUs (AMD EPYC, Intel Xeon)."]}